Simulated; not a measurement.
{"material": "amorphous Mg₀.₆Be₀.₄O₁ on GaN", "family": "amorphous insulators on GaN and silicon carbide", "design": {"channel": "GaN", "host": "Mg", "guest": "Be", "share": 0.4, "nitrogen": 0}, "what": "one periodic stack of amorphous Mg₀.₆Be₀.₄O₁ and GaN(0001), with two interfaces", "formula": "Be29Ga120Mg44H18N120O82", "method": "Quenched from the melt with the learned potential PET-MAD, and partly relaxed in r²SCAN with the channel's inner planes held. The barriers use this stack's line-up, HSE06 edges for the channel, and dielectric-dependent PBE0 edges for the vibrating glass. The channel is two mirrored halves, whose backs are capped with hydrogen and face each other across a gap.", "check_against_measurements": {"summary": "Barriers for holes were compared with 18 photoemission values from three groups, mostly of simple oxides on GaN. A change of insulator within one group's values was 0.63 eV off, against 1.03 eV for predicting no change, but among the metal oxides alone it was hardly better than predicting no change. Barriers for electrons failed the same check (1.6 eV off, no better than no change), and oxynitrides, the interface's own dipole and the other properties are unchecked.", "properties": {"barrier for holes": {"bar": "missed, with an error in a change of 0.63 eV, where 0.5 was allowed and predicting no change gives 1.03", "least_change_taken_as_resolved": "0.65 eV"}}, "failed": {"barrier for electrons": "an error in a change of 1.63 eV, against a bar of 0.50 and 1.60 for predicting no change"}}, "known_limit": "Against 12 measured cases on GaN and SiC, ten of this method's conduction edges were within about 0.8 eV, as often high as low. MgO's was about 3 eV too low, and that of an oxide of Al and Ti 1.5 eV too high. So a change in the barrier for electrons between insulators was no better than predicting none.", "caveats": ["By our own rule, a cell is partly crystallised if its cations' strongest Bragg peak is over half a perfect crystal's. Glassy ones have 0.15 to 0.4 of it, and some lie between.", "The hybrid's gaps of these glasses can miss those of real films by about 2 eV either way. Silica's is 9.9 eV against a measured 8.9 (Afanas'ev and Stesmans, 2000), and MgO's barriers on GaN are 2.3 eV for holes and 0.1 for electrons, against a measured 1.2 and 2.8 (Supardan and colleagues, 2019)."], "why_null": "On GaN, this method put the conduction edge about 3 eV too low for MgO, and 1.5 eV too high for an oxide of Al and Ti, so it gives no barrier for electrons for insulators like those.", "against_photoemission": "This very pair wasn't compared. In the check's MgO on GaN, the insulator's conduction edge over the channel's valence edge is 2.91 eV below one group's measured value, and the barrier for holes is 1.12 eV above one group's measured value. This design may miss by another amount.", "quench_ps": 13.8, "partly_crystallised": false, "strongest_bragg_peak_of_the_cations": 0.251, "barriers_ev": {"electrons": null, "holes": 1.702}, "r2scan_gap_at_one_k_point_ev": 2.372, "largest_force_left_ev_angstrom": 0.069, "structure_from_learned_potential": {"lattice_angstrom": [[9.567, 5.524, 0.0], [-9.567, 5.524, 0.0], [0.0, 0.0, 45.979]], "sites_fractional": [["Ga", 0.9945, 0.4982, 0.6089], ["Ga", 0.1577, 0.8265, 0.6108], ["Ga", 0.0004, 0.0004, 0.6098], ["Ga", 0.1676, 0.3334, 0.6105], ["Ga", 0.3388, 0.6732, 0.6085], ["Ga", 0.3333, 0.1629, 0.6121], ["Ga", 0.4961, 0.4967, 0.6086], ["Ga", 0.6676, 0.8343, 0.61], ["Ga", 0.5036, 0.0034, 0.6119], ["Ga", 0.6637, 0.3298, 0.6121], ["Ga", 0.8283, 0.6661, 0.6071], ["Ga", 0.8369, 0.1672, 0.6087], ["N", 0.1656, 0.6653, 0.5966], ["N", 0.33, 0.9941, 0.5983], ["N", 0.1696, 0.1658, 0.5969], ["N", 0.331, 0.5014, 0.596], ["N", 0.5044, 0.8397, 0.5962], ["N", 0.4977, 0.3283, 0.5968], ["N", 0.6613, 0.6645, 0.5951], ["N", 0.8346, 0.9994, 0.5953], ["N", 0.668, 0.1676, 0.5966], ["N", 0.8269, 0.4965, 0.5961], ["N", 0.9983, 0.8324, 0.5953], ["N", 0.003, 0.3368, 0.5958], ["Ga", 0.1665, 0.6667, 0.5537], ["Ga", 0.3331, 0.9993, 0.5547], ["Ga", 0.1674, 0.1664, 0.5541], ["Ga", 0.3326, 0.4998, 0.5535], ["Ga", 0.5014, 0.8351, 0.5536], ["Ga", 0.4999, 0.3321, 0.5541], ["Ga", 0.6657, 0.6667, 0.5531], ["Ga", 0.8335, 0.9997, 0.5534], ["Ga", 0.6666, 0.1669, 0.5541], ["Ga", 0.8318, 0.4986, 0.5535], ["Ga", 0.0004, 0.8338, 0.5532], ["Ga", 0.0008, 0.3338, 0.5535], ["N", 0.0, 0.5, 0.5398], ["N", 0.1667, 0.8333, 0.5398], ["N", 0.0, 0.0, 0.5398], ["N", 0.1667, 0.3333, 0.5398], ["N", 0.3333, 0.6667, 0.5398], ["N", 0.3333, 0.1667, 0.5398], ["N", 0.5, 0.5, 0.5398], ["N", 0.6667, 0.8333, 0.5398], ["N", 0.5, 0.0, 0.5398], ["N", 0.6667, 0.3333, 0.5398], ["N", 0.8333, 0.6667, 0.5398], ["N", 0.8333, 0.1667, 0.5398], ["Ga", 0.0, 0.5, 0.4973], ["Ga", 0.1667, 0.8333, 0.4973], ["Ga", 0.0, 0.0, 0.4973], ["Ga", 0.1667, 0.3333, 0.4973], ["Ga", 0.3333, 0.6667, 0.4973], ["Ga", 0.3333, 0.1667, 0.4973], ["Ga", 0.5, 0.5, 0.4973], ["Ga", 0.6667, 0.8333, 0.4973], ["Ga", 0.5, 0.0, 0.4973], ["Ga", 0.6667, 0.3333, 0.4973], ["Ga", 0.8333, 0.6667, 0.4973], ["Ga", 0.8333, 0.1667, 0.4973], ["N", 0.1667, 0.6667, 0.4833], ["N", 0.3333, 1.0, 0.4833], ["N", 0.1667, 0.1667, 0.4833], ["N", 0.3333, 0.5, 0.4833], ["N", 0.5, 0.8333, 0.4833], ["N", 0.5, 0.3333, 0.4833], ["N", 0.6667, 0.6667, 0.4833], ["N", 0.8333, 1.0, 0.4833], ["N", 0.6667, 0.1667, 0.4833], ["N", 0.8333, 0.5, 0.4833], ["N", 0.0, 0.8333, 0.4833], ["N", 1.0, 0.3333, 0.4833], ["Ga", 0.1667, 0.6667, 0.4408], ["Ga", 0.3333, 1.0, 0.4408], ["Ga", 0.1667, 0.1667, 0.4408], ["Ga", 0.3333, 0.5, 0.4408], ["Ga", 0.5, 0.8333, 0.4408], ["Ga", 0.5, 0.3333, 0.4408], ["Ga", 0.6667, 0.6667, 0.4408], ["Ga", 0.8333, 1.0, 0.4408], ["Ga", 0.6667, 0.1667, 0.4408], ["Ga", 0.8333, 0.5, 0.4408], ["Ga", 0.0, 0.8333, 0.4408], ["Ga", 1.0, 0.3333, 0.4408], ["N", 0.0, 0.5, 0.4268], ["N", 0.1667, 0.8333, 0.4268], ["N", 0.0, 0.0, 0.4268], ["N", 0.1667, 0.3333, 0.4268], ["N", 0.3333, 0.6667, 0.4268], ["N", 0.3333, 0.1667, 0.4268], ["N", 0.5, 0.5, 0.4268], ["N", 0.6667, 0.8333, 0.4268], ["N", 0.5, 0.0, 0.4268], ["N", 0.6667, 0.3333, 0.4268], ["N", 0.8333, 0.6667, 0.4268], ["N", 0.8333, 0.1667, 0.4268], ["Ga", 0.0, 0.5, 0.3843], ["Ga", 0.1667, 0.8333, 0.3843], ["Ga", 0.0, 0.0, 0.3843], ["Ga", 0.1667, 0.3333, 0.3843], ["Ga", 0.3333, 0.6667, 0.3843], ["Ga", 0.3333, 0.1667, 0.3843], ["Ga", 0.5, 0.5, 0.3843], ["Ga", 0.6667, 0.8333, 0.3843], ["Ga", 0.5, 0.0, 0.3843], ["Ga", 0.6667, 0.3333, 0.3843], ["Ga", 0.8333, 0.6667, 0.3843], ["Ga", 0.8333, 0.1667, 0.3843], ["N", 0.1667, 0.6667, 0.3704], ["N", 0.3333, 1.0, 0.3704], ["N", 0.1667, 0.1667, 0.3704], ["N", 0.3333, 0.5, 0.3704], ["N", 0.5, 0.8333, 0.3704], ["N", 0.5, 0.3333, 0.3704], ["N", 0.6667, 0.6667, 0.3704], ["N", 0.8333, 1.0, 0.3704], ["N", 0.6667, 0.1667, 0.3704], ["N", 0.8333, 0.5, 0.3704], ["N", 0.0, 0.8333, 0.3704], ["N", 1.0, 0.3333, 0.3704], ["H", 0.3333, 1.0, 0.3482], ["H", 0.1667, 0.1667, 0.3482], ["H", 0.3333, 0.5, 0.3482], ["H", 0.5, 0.8333, 0.3482], ["H", 0.6667, 0.6667, 0.3482], ["H", 0.6667, 0.1667, 0.3482], ["H", 0.8333, 0.5, 0.3482], ["H", 0.0, 0.8333, 0.3482], ["H", 1.0, 0.3333, 0.3482], ["Ga", 0.9967, 0.4987, 0.9992], ["Ga", 0.164, 0.8288, 0.0003], ["Ga", 0.0019, 0.9974, 0.9996], ["Ga", 0.1672, 0.3339, 0.9995], ["Ga", 0.3333, 0.6657, 0.0017], ["Ga", 0.3321, 0.1642, 0.0], ["Ga", 0.498, 0.5006, 0.0023], ["Ga", 0.6677, 0.8332, 0.9986], ["Ga", 0.5007, 0.9974, 0.0007], ["Ga", 0.6682, 0.3342, 0.002], ["Ga", 0.8309, 0.6613, 0.9985], ["Ga", 0.8376, 0.1665, 0.9982], ["N", 0.1649, 0.6631, 0.0142], ["N", 0.3326, 0.9983, 0.0139], ["N", 0.1666, 0.1664, 0.0134], ["N", 0.3311, 0.4982, 0.0155], ["N", 0.5016, 0.8319, 0.0142], ["N", 0.4981, 0.331, 0.0138], ["N", 0.6678, 0.6667, 0.0136], ["N", 0.8355, 0.9997, 0.0129], ["N", 0.6696, 0.166, 0.0135], ["N", 0.8328, 0.4998, 0.0149], ["N", 0.9963, 0.8289, 0.0136], ["N", 0.0, 0.333, 0.0131], ["Ga", 0.1661, 0.6659, 0.0565], ["Ga", 0.3332, 0.9997, 0.0564], ["Ga", 0.1666, 0.1669, 0.0562], ["Ga", 0.3325, 0.4995, 0.0572], ["Ga", 0.5007, 0.8331, 0.0566], ["Ga", 0.4996, 0.3327, 0.0567], ["Ga", 0.6678, 0.6675, 0.0562], ["Ga", 0.8337, 0.0002, 0.0558], ["Ga", 0.6677, 0.1664, 0.0563], ["Ga", 0.834, 0.5009, 0.0568], ["Ga", 0.9992, 0.8325, 0.0561], ["Ga", 0.9999, 0.3334, 0.0559], ["N", 0.0, 0.5, 0.0704], ["N", 0.1667, 0.8333, 0.0704], ["N", 0.0, 0.0, 0.0704], ["N", 0.1667, 0.3333, 0.0704], ["N", 0.3333, 0.6667, 0.0704], ["N", 0.3333, 0.1667, 0.0704], ["N", 0.5, 0.5, 0.0704], ["N", 0.6667, 0.8333, 0.0704], ["N", 0.5, 0.0, 0.0704], ["N", 0.6667, 0.3333, 0.0704], ["N", 0.8333, 0.6667, 0.0704], ["N", 0.8333, 0.1667, 0.0704], ["Ga", 0.0, 0.5, 0.113], ["Ga", 0.1667, 0.8333, 0.113], ["Ga", 0.0, 0.0, 0.113], ["Ga", 0.1667, 0.3333, 0.113], ["Ga", 0.3333, 0.6667, 0.113], ["Ga", 0.3333, 0.1667, 0.113], ["Ga", 0.5, 0.5, 0.113], ["Ga", 0.6667, 0.8333, 0.113], ["Ga", 0.5, 0.0, 0.113], ["Ga", 0.6667, 0.3333, 0.113], ["Ga", 0.8333, 0.6667, 0.113], ["Ga", 0.8333, 0.1667, 0.113], ["N", 0.1667, 0.6667, 0.1269], ["N", 0.3333, 1.0, 0.1269], ["N", 0.1667, 0.1667, 0.1269], ["N", 0.3333, 0.5, 0.1269], ["N", 0.5, 0.8333, 0.1269], ["N", 0.5, 0.3333, 0.1269], ["N", 0.6667, 0.6667, 0.1269], ["N", 0.8333, 1.0, 0.1269], ["N", 0.6667, 0.1667, 0.1269], ["N", 0.8333, 0.5, 0.1269], ["N", 0.0, 0.8333, 0.1269], ["N", 1.0, 0.3333, 0.1269], ["Ga", 0.1667, 0.6667, 0.1695], ["Ga", 0.3333, 1.0, 0.1695], ["Ga", 0.1667, 0.1667, 0.1695], ["Ga", 0.3333, 0.5, 0.1695], ["Ga", 0.5, 0.8333, 0.1695], ["Ga", 0.5, 0.3333, 0.1695], ["Ga", 0.6667, 0.6667, 0.1695], ["Ga", 0.8333, 1.0, 0.1695], ["Ga", 0.6667, 0.1667, 0.1695], ["Ga", 0.8333, 0.5, 0.1695], ["Ga", 0.0, 0.8333, 0.1695], ["Ga", 1.0, 0.3333, 0.1695], ["N", 0.0, 0.5, 0.1834], ["N", 0.1667, 0.8333, 0.1834], ["N", 0.0, 0.0, 0.1834], ["N", 0.1667, 0.3333, 0.1834], ["N", 0.3333, 0.6667, 0.1834], ["N", 0.3333, 0.1667, 0.1834], ["N", 0.5, 0.5, 0.1834], ["N", 0.6667, 0.8333, 0.1834], ["N", 0.5, 0.0, 0.1834], ["N", 0.6667, 0.3333, 0.1834], ["N", 0.8333, 0.6667, 0.1834], ["N", 0.8333, 0.1667, 0.1834], ["Ga", 0.0, 0.5, 0.2259], ["Ga", 0.1667, 0.8333, 0.2259], ["Ga", 0.0, 0.0, 0.2259], ["Ga", 0.1667, 0.3333, 0.2259], ["Ga", 0.3333, 0.6667, 0.2259], ["Ga", 0.3333, 0.1667, 0.2259], ["Ga", 0.5, 0.5, 0.2259], ["Ga", 0.6667, 0.8333, 0.2259], ["Ga", 0.5, 0.0, 0.2259], ["Ga", 0.6667, 0.3333, 0.2259], ["Ga", 0.8333, 0.6667, 0.2259], ["Ga", 0.8333, 0.1667, 0.2259], ["N", 0.1667, 0.6667, 0.2399], ["N", 0.3333, 1.0, 0.2399], ["N", 0.1667, 0.1667, 0.2399], ["N", 0.3333, 0.5, 0.2399], ["N", 0.5, 0.8333, 0.2399], ["N", 0.5, 0.3333, 0.2399], ["N", 0.6667, 0.6667, 0.2399], ["N", 0.8333, 1.0, 0.2399], ["N", 0.6667, 0.1667, 0.2399], ["N", 0.8333, 0.5, 0.2399], ["N", 0.0, 0.8333, 0.2399], ["N", 1.0, 0.3333, 0.2399], ["H", 0.3333, 1.0, 0.2621], ["H", 0.1667, 0.1667, 0.2621], ["H", 0.3333, 0.5, 0.2621], ["H", 0.5, 0.8333, 0.2621], ["H", 0.6667, 0.6667, 0.2621], ["H", 0.6667, 0.1667, 0.2621], ["H", 0.8333, 0.5, 0.2621], ["H", 0.0, 0.8333, 0.2621], ["H", 1.0, 0.3333, 0.2621], ["O", 0.974, 0.5038, 0.9595], ["Be", 0.4836, 0.5247, 0.8987], ["Mg", 0.2047, 0.8201, 0.7775], ["O", 0.4953, 0.1393, 0.7018], ["O", 0.8157, 0.4426, 0.9115], ["O", 0.9873, 0.1494, 0.693], ["Mg", 0.9076, 0.5105, 0.8042], ["Be", 0.0987, 0.3287, 0.8237], ["O", 0.0215, 0.1892, 0.8071], ["O", 0.1275, 0.9632, 0.7978], ["Mg", 0.4172, 0.5929, 0.6705], ["O", 0.699, 0.0086, 0.8107], ["O", 0.1802, 0.993, 0.9164], ["Mg", 0.8713, 0.5384, 0.7381], ["Mg", 0.9317, 0.7968, 0.7156], ["Be", 0.8236, 0.485, 0.9491], ["Be", 0.3655, 0.565, 0.8319], ["Mg", 0.8582, 0.0918, 0.78], ["Mg", 0.6903, 0.6509, 0.8262], ["O", 0.2564, 0.1375, 0.8549], ["Mg", 0.068, 0.12, 0.7314], ["O", 0.8314, 0.8022, 0.9077], ["O", 0.6681, 0.349, 0.7409], ["O", 0.2535, 0.2576, 0.7511], ["Mg", 0.1789, 0.6594, 0.9403], ["Be", 0.5026, 0.1659, 0.6657], ["O", 0.4666, 0.1042, 0.8352], ["Mg", 0.1141, 0.0826, 0.888], ["Mg", 0.3409, 0.9753, 0.9413], ["O", 0.1619, 0.309, 0.6504], ["O", 0.7729, 0.1679, 0.8677], ["O", 0.3532, 0.7017, 0.6489], ["O", 0.51, 0.9999, 0.9608], ["O", 0.1905, 0.3651, 0.9594], ["Mg", 0.6494, 0.5428, 0.6722], ["O", 0.3429, 0.6587, 0.8547], ["Mg", 0.5068, 0.3519, 0.9445], ["Be", 0.22, 0.3653, 0.7376], ["O", 0.0224, 0.6829, 0.9074], ["Mg", 0.095, 0.0841, 0.8265], ["O", 0.0909, 0.9877, 0.7042], ["Mg", 0.3411, 0.3173, 0.6724], ["Mg", 0.2801, 0.1206, 0.7728], ["O", 0.3674, 0.8121, 0.7944], ["Mg", 0.8035, 0.6075, 0.8951], ["Mg", 0.9483, 0.8699, 0.7781], ["O", 0.9864, 0.9721, 0.6495], ["O", 0.8673, 0.1777, 0.6476], ["Mg", 0.2611, 0.7474, 0.8308], ["Mg", 0.5274, 0.7845, 0.8777], ["O", 0.3099, 0.4417, 0.7043], ["Mg", 0.2031, 0.9681, 0.6745], ["Mg", 0.9913, 0.8058, 0.9369], ["O", 0.6254, 0.9307, 0.6998], ["O", 0.5799, 0.6611, 0.696], ["Mg", 0.4965, 0.5031, 0.7232], ["Mg", 0.8372, 0.0354, 0.8768], ["O", 0.3469, 0.1505, 0.6539], ["Mg", 0.023, 0.3029, 0.9337], ["Be", 0.6708, 0.3368, 0.8953], ["Mg", 0.3669, 0.4157, 0.7866], ["O", 0.9116, 0.9867, 0.7532], ["Be", 0.4949, 0.191, 0.8077], ["O", 0.7226, 0.4995, 0.8118], ["O", 0.6483, 0.9647, 0.9037], ["Be", 0.9767, 0.0027, 0.6845], ["Be", 0.7271, 0.4218, 0.8395], ["O", 0.4975, 0.6086, 0.8142], ["O", 0.5948, 0.4889, 0.9121], ["Mg", 0.0837, 0.4809, 0.7582], ["O", 0.3295, 0.1573, 0.9583], ["O", 0.4231, 0.2742, 0.7987], ["O", 0.3343, 0.8237, 0.9163], ["O", 0.8887, 0.4099, 0.7681], ["O", 0.8263, 0.679, 0.6479], ["O", 0.545, 0.5353, 0.7627], ["Be", 0.3825, 0.0204, 0.7222], ["O", 0.4764, 0.4828, 0.6482], ["Be", 0.6741, 0.82, 0.6877], ["O", 0.0944, 0.4835, 0.9103], ["Mg", 0.1973, 0.8388, 0.8939], ["O", 0.6758, 0.8365, 0.9585], ["Mg", 0.8319, 0.4077, 0.6756], ["O", 0.4739, 0.4979, 0.9621], ["Be", 0.6523, 0.9597, 0.7344], ["O", 0.164, 0.8231, 0.9607], ["O", 0.1189, 0.7906, 0.652], ["Mg", 0.6954, 0.7401, 0.7617], ["Be", 0.9799, 0.5255, 0.9088], ["O", 0.8563, 0.7032, 0.7521], ["O", 0.2417, 0.4476, 0.8133], ["O", 0.8329, 0.86, 0.6911], ["O", 0.2634, 0.6536, 0.7015], ["O", 0.1142, 0.6756, 0.7445], ["O", 0.0217, 0.9945, 0.959], ["O", 0.6515, 0.3163, 0.6531], ["Mg", 0.5477, 0.9828, 0.7809], ["O", 0.9744, 0.9661, 0.8587], ["Be", 0.3168, 0.0382, 0.8475], ["Mg", 0.6566, 0.6692, 0.9369], ["O", 0.8398, 0.2791, 0.7003], ["Mg", 0.671, 0.1727, 0.9461], ["Be", 0.7263, 0.2591, 0.7603], ["Mg", 0.4302, 0.3149, 0.8572], ["Be", 0.2159, 0.7439, 0.7194], ["Be", 0.8329, 0.8324, 0.6569], ["O", 0.6214, 0.2066, 0.7906], ["Mg", 0.8459, 0.9904, 0.9369], ["Be", 0.0095, 0.213, 0.6615], ["O", 0.7827, 0.8191, 0.8018], ["Mg", 0.5003, 0.8251, 0.9361], ["O", 0.3358, 0.6477, 0.9613], ["O", 0.6746, 0.3465, 0.9612], ["O", 0.0524, 0.3482, 0.8543], ["Mg", 0.4304, 0.6867, 0.7794], ["O", 0.2917, 0.8879, 0.7024], ["Be", 0.2909, 0.5569, 0.7193], ["Mg", 0.6115, 0.4083, 0.7772], ["O", 0.5012, 0.6632, 0.9107], ["O", 0.0583, 0.3138, 0.7359], ["Mg", 0.44, 0.8699, 0.6799], ["Be", 0.8408, 0.822, 0.8705], ["Mg", 0.214, 0.4815, 0.8782], ["O", 0.5997, 0.1853, 0.9076], ["O", 0.9817, 0.5253, 0.6491], ["Be", 0.951, 0.2516, 0.7113], ["O", 0.7122, 0.104, 0.7516], ["Mg", 0.1691, 0.643, 0.6643], ["O", 0.8951, 0.6049, 0.6944], ["O", 0.8199, 0.6365, 0.9576], ["O", 0.2859, 0.5303, 0.7526], ["O", 0.0762, 0.6861, 0.8104], ["Be", 0.6588, 0.101, 0.8925], ["O", 0.3697, 0.4327, 0.8766], ["O", 0.9839, 0.1334, 0.9081], ["Be", 0.9005, 0.3083, 0.8559], ["O", 0.8362, 0.3732, 0.8358], ["Be", 0.3346, 0.5049, 0.957], ["O", 0.6869, 0.8269, 0.6493], ["Be", 0.9531, 0.6622, 0.6615], ["Mg", 0.7184, 0.1085, 0.6772], ["Mg", 0.0305, 0.803, 0.8366], ["O", 0.5264, 0.3835, 0.698], ["Be", 0.5664, 0.2898, 0.715], ["O", 0.5795, 0.8316, 0.7552], ["Be", 0.7248, 0.8925, 0.8223], ["O", 0.5211, 0.0326, 0.6526], ["Mg", 0.6747, 0.1552, 0.8301], ["O", 0.8436, 0.1675, 0.9572], ["O", 0.3472, 0.0057, 0.7546], ["Be", 0.1739, 0.0643, 0.9455], ["O", 0.6288, 0.3733, 0.8651], ["O", 0.7052, 0.8408, 0.8553], ["O", 0.2226, 0.8794, 0.8535], ["O", 0.8422, 0.6917, 0.856]]}, "structure_after_r2scan": {"lattice_angstrom": [[9.567, 5.524, 0.0], [-9.567, 5.524, 0.0], [0.0, 0.0, 45.979]], "sites_fractional": [["Ga", 0.996, 0.5006, 0.609], ["Ga", 0.1592, 0.8294, 0.611], ["Ga", 0.0006, 0.0019, 0.61], ["Ga", 0.1676, 0.3344, 0.6109], ["Ga", 0.3386, 0.6747, 0.6086], ["Ga", 0.3345, 0.1648, 0.6123], ["Ga", 0.4957, 0.4983, 0.6089], ["Ga", 0.6681, 0.8355, 0.6102], ["Ga", 0.5051, 0.0051, 0.612], ["Ga", 0.665, 0.3314, 0.612], ["Ga", 0.8289, 0.6676, 0.6074], ["Ga", 0.8374, 0.1686, 0.6088], ["N", 0.1663, 0.668, 0.5964], ["N", 0.3316, 0.9964, 0.5984], ["N", 0.1702, 0.1672, 0.597], ["N", 0.3308, 0.5028, 0.5961], ["N", 0.505, 0.8409, 0.5963], ["N", 0.4985, 0.3304, 0.5969], ["N", 0.6618, 0.6657, 0.5953], ["N", 0.835, 0.0006, 0.5954], ["N", 0.6689, 0.169, 0.5965], ["N", 0.828, 0.4985, 0.5961], ["N", 0.999, 0.834, 0.5955], ["N", 0.0036, 0.3384, 0.5958], ["Ga", 0.1666, 0.6671, 0.5538], ["Ga", 0.3332, 0.9995, 0.5548], ["Ga", 0.1675, 0.1667, 0.5543], ["Ga", 0.3325, 0.4999, 0.5537], ["Ga", 0.5016, 0.8354, 0.5538], ["Ga", 0.4999, 0.3324, 0.5543], ["Ga", 0.6657, 0.6668, 0.5533], ["Ga", 0.8336, 0.9998, 0.5536], ["Ga", 0.6668, 0.167, 0.5541], ["Ga", 0.8318, 0.4989, 0.5536], ["Ga", 0.0005, 0.834, 0.5534], ["Ga", 0.001, 0.3341, 0.5537], ["N", 0.0, 0.5, 0.5398], ["N", 0.1667, 0.8333, 0.5398], ["N", 0.0, 0.0, 0.5398], ["N", 0.1667, 0.3333, 0.5398], ["N", 0.3333, 0.6667, 0.5398], ["N", 0.3333, 0.1667, 0.5398], ["N", 0.5, 0.5, 0.5398], ["N", 0.6667, 0.8333, 0.5398], ["N", 0.5, 0.0, 0.5398], ["N", 0.6667, 0.3333, 0.5398], ["N", 0.8333, 0.6667, 0.5398], ["N", 0.8333, 0.1667, 0.5398], ["Ga", 0.0, 0.5, 0.4973], ["Ga", 0.1667, 0.8333, 0.4973], ["Ga", 0.0, 0.0, 0.4973], ["Ga", 0.1667, 0.3333, 0.4973], ["Ga", 0.3333, 0.6667, 0.4973], ["Ga", 0.3333, 0.1667, 0.4973], ["Ga", 0.5, 0.5, 0.4973], ["Ga", 0.6667, 0.8333, 0.4973], ["Ga", 0.5, 0.0, 0.4973], ["Ga", 0.6667, 0.3333, 0.4973], ["Ga", 0.8333, 0.6667, 0.4973], ["Ga", 0.8333, 0.1667, 0.4973], ["N", 0.1667, 0.6667, 0.4833], ["N", 0.3333, 1.0, 0.4833], ["N", 0.1667, 0.1667, 0.4833], ["N", 0.3333, 0.5, 0.4833], ["N", 0.5, 0.8333, 0.4833], ["N", 0.5, 0.3333, 0.4833], ["N", 0.6667, 0.6667, 0.4833], ["N", 0.8333, 1.0, 0.4833], ["N", 0.6667, 0.1667, 0.4833], ["N", 0.8333, 0.5, 0.4833], ["N", 0.0, 0.8333, 0.4833], ["N", 1.0, 0.3333, 0.4833], ["Ga", 0.1667, 0.6667, 0.4408], ["Ga", 0.3333, 1.0, 0.4408], ["Ga", 0.1667, 0.1667, 0.4408], ["Ga", 0.3333, 0.5, 0.4408], ["Ga", 0.5, 0.8333, 0.4408], ["Ga", 0.5, 0.3333, 0.4408], ["Ga", 0.6667, 0.6667, 0.4408], ["Ga", 0.8333, 1.0, 0.4408], ["Ga", 0.6667, 0.1667, 0.4408], ["Ga", 0.8333, 0.5, 0.4408], ["Ga", 0.0, 0.8333, 0.4408], ["Ga", 1.0, 0.3333, 0.4408], ["N", 0.0, 0.5, 0.4268], ["N", 0.1667, 0.8333, 0.4268], ["N", 0.0, 0.0, 0.4268], ["N", 0.1667, 0.3333, 0.4268], ["N", 0.3333, 0.6667, 0.4268], ["N", 0.3333, 0.1667, 0.4268], ["N", 0.5, 0.5, 0.4268], ["N", 0.6667, 0.8333, 0.4268], ["N", 0.5, 0.0, 0.4268], ["N", 0.6667, 0.3333, 0.4268], ["N", 0.8333, 0.6667, 0.4268], ["N", 0.8333, 0.1667, 0.4268], ["Ga", 0.0, 0.5, 0.3843], ["Ga", 0.1667, 0.8333, 0.3843], ["Ga", 0.0, 0.0, 0.3843], ["Ga", 0.1667, 0.3333, 0.3843], ["Ga", 0.3333, 0.6667, 0.3843], ["Ga", 0.3333, 0.1667, 0.3843], ["Ga", 0.5, 0.5, 0.3843], ["Ga", 0.6667, 0.8333, 0.3843], ["Ga", 0.5, 0.0, 0.3843], ["Ga", 0.6667, 0.3333, 0.3843], ["Ga", 0.8333, 0.6667, 0.3843], ["Ga", 0.8333, 0.1667, 0.3843], ["N", 0.1667, 0.6667, 0.3704], ["N", 0.3333, 1.0, 0.3704], ["N", 0.1667, 0.1667, 0.3704], ["N", 0.3333, 0.5, 0.3704], ["N", 0.5, 0.8333, 0.3704], ["N", 0.5, 0.3333, 0.3704], ["N", 0.6667, 0.6667, 0.3704], ["N", 0.8333, 1.0, 0.3704], ["N", 0.6667, 0.1667, 0.3704], ["N", 0.8333, 0.5, 0.3704], ["N", 0.0, 0.8333, 0.3704], ["N", 1.0, 0.3333, 0.3704], ["H", 0.3333, 1.0, 0.3482], ["H", 0.1667, 0.1667, 0.3482], ["H", 0.3333, 0.5, 0.3482], ["H", 0.5, 0.8333, 0.3482], ["H", 0.6667, 0.6667, 0.3482], ["H", 0.6667, 0.1667, 0.3482], ["H", 0.8333, 0.5, 0.3482], ["H", 0.0, 0.8333, 0.3482], ["H", 1.0, 0.3333, 0.3482], ["Ga", 0.9969, 0.4995, 0.9991], ["Ga", 0.1643, 0.8295, 0.0003], ["Ga", 0.0021, 0.9978, 0.9995], ["Ga", 0.1676, 0.3349, 0.9995], ["Ga", 0.3335, 0.6668, 0.0017], ["Ga", 0.3319, 0.1644, 0.0001], ["Ga", 0.4982, 0.5017, 0.0025], ["Ga", 0.6683, 0.8341, 0.9988], ["Ga", 0.5015, 0.9986, 0.0009], ["Ga", 0.6687, 0.3349, 0.002], ["Ga", 0.8312, 0.6618, 0.9986], ["Ga", 0.8385, 0.1674, 0.9982], ["N", 0.1652, 0.664, 0.0142], ["N", 0.3331, 0.999, 0.0139], ["N", 0.1668, 0.167, 0.0134], ["N", 0.3314, 0.4993, 0.0156], ["N", 0.5022, 0.8327, 0.0142], ["N", 0.4984, 0.3318, 0.0138], ["N", 0.6684, 0.6675, 0.0136], ["N", 0.8362, 0.0006, 0.013], ["N", 0.6707, 0.167, 0.0135], ["N", 0.8331, 0.5006, 0.015], ["N", 0.9968, 0.8295, 0.0136], ["N", 0.0007, 0.334, 0.0132], ["Ga", 0.166, 0.666, 0.0564], ["Ga", 0.3332, 0.9997, 0.0563], ["Ga", 0.1665, 0.167, 0.0561], ["Ga", 0.3324, 0.4996, 0.0572], ["Ga", 0.5007, 0.8331, 0.0565], ["Ga", 0.4995, 0.3328, 0.0566], ["Ga", 0.6679, 0.6676, 0.0562], ["Ga", 0.8338, 0.0003, 0.0557], ["Ga", 0.6679, 0.1666, 0.0562], ["Ga", 0.834, 0.501, 0.0567], ["Ga", 0.9991, 0.8324, 0.056], ["Ga", 1.0, 0.3336, 0.0558], ["N", 0.0, 0.5, 0.0704], ["N", 0.1667, 0.8333, 0.0704], ["N", 0.0, 0.0, 0.0704], ["N", 0.1667, 0.3333, 0.0704], ["N", 0.3333, 0.6667, 0.0704], ["N", 0.3333, 0.1667, 0.0704], ["N", 0.5, 0.5, 0.0704], ["N", 0.6667, 0.8333, 0.0704], ["N", 0.5, 0.0, 0.0704], ["N", 0.6667, 0.3333, 0.0704], ["N", 0.8333, 0.6667, 0.0704], ["N", 0.8333, 0.1667, 0.0704], ["Ga", 0.0, 0.5, 0.113], ["Ga", 0.1667, 0.8333, 0.113], ["Ga", 0.0, 0.0, 0.113], ["Ga", 0.1667, 0.3333, 0.113], ["Ga", 0.3333, 0.6667, 0.113], ["Ga", 0.3333, 0.1667, 0.113], ["Ga", 0.5, 0.5, 0.113], ["Ga", 0.6667, 0.8333, 0.113], ["Ga", 0.5, 0.0, 0.113], ["Ga", 0.6667, 0.3333, 0.113], ["Ga", 0.8333, 0.6667, 0.113], ["Ga", 0.8333, 0.1667, 0.113], ["N", 0.1667, 0.6667, 0.1269], ["N", 0.3333, 1.0, 0.1269], ["N", 0.1667, 0.1667, 0.1269], ["N", 0.3333, 0.5, 0.1269], ["N", 0.5, 0.8333, 0.1269], ["N", 0.5, 0.3333, 0.1269], ["N", 0.6667, 0.6667, 0.1269], ["N", 0.8333, 1.0, 0.1269], ["N", 0.6667, 0.1667, 0.1269], ["N", 0.8333, 0.5, 0.1269], ["N", 0.0, 0.8333, 0.1269], ["N", 1.0, 0.3333, 0.1269], ["Ga", 0.1667, 0.6667, 0.1695], ["Ga", 0.3333, 1.0, 0.1695], ["Ga", 0.1667, 0.1667, 0.1695], ["Ga", 0.3333, 0.5, 0.1695], ["Ga", 0.5, 0.8333, 0.1695], ["Ga", 0.5, 0.3333, 0.1695], ["Ga", 0.6667, 0.6667, 0.1695], ["Ga", 0.8333, 1.0, 0.1695], ["Ga", 0.6667, 0.1667, 0.1695], ["Ga", 0.8333, 0.5, 0.1695], ["Ga", 0.0, 0.8333, 0.1695], ["Ga", 1.0, 0.3333, 0.1695], ["N", 0.0, 0.5, 0.1834], ["N", 0.1667, 0.8333, 0.1834], ["N", 0.0, 0.0, 0.1834], ["N", 0.1667, 0.3333, 0.1834], ["N", 0.3333, 0.6667, 0.1834], ["N", 0.3333, 0.1667, 0.1834], ["N", 0.5, 0.5, 0.1834], ["N", 0.6667, 0.8333, 0.1834], ["N", 0.5, 0.0, 0.1834], ["N", 0.6667, 0.3333, 0.1834], ["N", 0.8333, 0.6667, 0.1834], ["N", 0.8333, 0.1667, 0.1834], ["Ga", 0.0, 0.5, 0.2259], ["Ga", 0.1667, 0.8333, 0.2259], ["Ga", 0.0, 0.0, 0.2259], ["Ga", 0.1667, 0.3333, 0.2259], ["Ga", 0.3333, 0.6667, 0.2259], ["Ga", 0.3333, 0.1667, 0.2259], ["Ga", 0.5, 0.5, 0.2259], ["Ga", 0.6667, 0.8333, 0.2259], ["Ga", 0.5, 0.0, 0.2259], ["Ga", 0.6667, 0.3333, 0.2259], ["Ga", 0.8333, 0.6667, 0.2259], ["Ga", 0.8333, 0.1667, 0.2259], ["N", 0.1667, 0.6667, 0.2399], ["N", 0.3333, 1.0, 0.2399], ["N", 0.1667, 0.1667, 0.2399], ["N", 0.3333, 0.5, 0.2399], ["N", 0.5, 0.8333, 0.2399], ["N", 0.5, 0.3333, 0.2399], ["N", 0.6667, 0.6667, 0.2399], ["N", 0.8333, 1.0, 0.2399], ["N", 0.6667, 0.1667, 0.2399], ["N", 0.8333, 0.5, 0.2399], ["N", 0.0, 0.8333, 0.2399], ["N", 1.0, 0.3333, 0.2399], ["H", 0.3333, 1.0, 0.2621], ["H", 0.1667, 0.1667, 0.2621], ["H", 0.3333, 0.5, 0.2621], ["H", 0.5, 0.8333, 0.2621], ["H", 0.6667, 0.6667, 0.2621], ["H", 0.6667, 0.1667, 0.2621], ["H", 0.8333, 0.5, 0.2621], ["H", 0.0, 0.8333, 0.2621], ["H", 1.0, 0.3333, 0.2621], ["O", 0.9725, 0.506, 0.9598], ["Be", 0.4794, 0.5244, 0.8997], ["Mg", 0.206, 0.8282, 0.7781], ["O", 0.5044, 0.1498, 0.7015], ["O", 0.814, 0.4432, 0.9116], ["O", 0.9873, 0.1529, 0.6934], ["Mg", 0.9088, 0.5151, 0.8047], ["Be", 0.0967, 0.3261, 0.8239], ["O", 0.0182, 0.1859, 0.8077], ["O", 0.1367, 0.9724, 0.7951], ["Mg", 0.4104, 0.5939, 0.6712], ["O", 0.6945, 0.0102, 0.8106], ["O", 0.1802, 0.9943, 0.9163], ["Mg", 0.8796, 0.5462, 0.7383], ["Mg", 0.9395, 0.8019, 0.7155], ["Be", 0.8225, 0.4857, 0.9493], ["Be", 0.3611, 0.5696, 0.8309], ["Mg", 0.8546, 0.0912, 0.7807], ["Mg", 0.6879, 0.6539, 0.8256], ["O", 0.2582, 0.1418, 0.8544], ["Mg", 0.0671, 0.1235, 0.7322], ["O", 0.8293, 0.8009, 0.9079], ["O", 0.6765, 0.3588, 0.7406], ["O", 0.2574, 0.261, 0.7502], ["Mg", 0.1779, 0.6608, 0.9399], ["Be", 0.5092, 0.172, 0.6654], ["O", 0.4672, 0.1066, 0.8343], ["Mg", 0.1152, 0.0831, 0.8875], ["Mg", 0.3422, 0.9774, 0.9415], ["O", 0.1631, 0.3123, 0.6508], ["O", 0.7714, 0.1696, 0.8677], ["O", 0.3521, 0.7053, 0.6488], ["O", 0.5112, 0.0021, 0.961], ["O", 0.1905, 0.3669, 0.9595], ["Mg", 0.6488, 0.5582, 0.6722], ["O", 0.3391, 0.6598, 0.8545], ["Mg", 0.5047, 0.3517, 0.9449], ["Be", 0.224, 0.3694, 0.7374], ["O", 0.0241, 0.684, 0.9073], ["Mg", 0.0982, 0.0834, 0.8257], ["O", 0.0953, 0.9941, 0.7043], ["Mg", 0.3445, 0.3211, 0.6729], ["Mg", 0.2914, 0.1298, 0.7719], ["O", 0.3674, 0.8184, 0.7945], ["Mg", 0.7957, 0.6037, 0.8952], ["Mg", 0.9512, 0.8748, 0.7782], ["O", 0.9859, 0.9774, 0.6497], ["O", 0.8691, 0.1812, 0.6476], ["Mg", 0.262, 0.7542, 0.8308], ["Mg", 0.527, 0.7848, 0.8776], ["O", 0.3116, 0.4452, 0.7048], ["Mg", 0.2126, 0.9759, 0.6756], ["Mg", 0.9896, 0.8054, 0.9366], ["O", 0.6346, 0.9419, 0.6999], ["O", 0.5764, 0.669, 0.6963], ["Mg", 0.4999, 0.5095, 0.7236], ["Mg", 0.8379, 0.0383, 0.8763], ["O", 0.352, 0.156, 0.654], ["Mg", 0.0245, 0.3009, 0.9331], ["Be", 0.6702, 0.336, 0.895], ["Mg", 0.3735, 0.4271, 0.7868], ["O", 0.9071, 0.9871, 0.7531], ["Be", 0.5001, 0.2005, 0.8077], ["O", 0.7234, 0.5045, 0.8118], ["O", 0.6515, 0.9675, 0.9043], ["Be", 0.9791, 0.007, 0.6848], ["Be", 0.7284, 0.4296, 0.84], ["O", 0.4958, 0.6162, 0.814], ["O", 0.5909, 0.4886, 0.9127], ["Mg", 0.0914, 0.4881, 0.7593], ["O", 0.3282, 0.1567, 0.9585], ["O", 0.4278, 0.2829, 0.7985], ["O", 0.3356, 0.8267, 0.9165], ["O", 0.8957, 0.4179, 0.7684], ["O", 0.8289, 0.6837, 0.6482], ["O", 0.5535, 0.5442, 0.7627], ["Be", 0.3969, 0.0303, 0.7223], ["O", 0.4752, 0.4884, 0.6484], ["Be", 0.6771, 0.8272, 0.6881], ["O", 0.0919, 0.4826, 0.9103], ["Mg", 0.1994, 0.8418, 0.894], ["O", 0.6759, 0.837, 0.9589], ["Mg", 0.8354, 0.4184, 0.6754], ["O", 0.4729, 0.4993, 0.9624], ["Be", 0.6608, 0.9708, 0.7345], ["O", 0.1645, 0.8249, 0.9607], ["O", 0.123, 0.7996, 0.6524], ["Mg", 0.7025, 0.7512, 0.7608], ["Be", 0.9784, 0.5257, 0.9087], ["O", 0.863, 0.71, 0.7519], ["O", 0.2394, 0.4458, 0.8135], ["O", 0.8352, 0.8611, 0.6914], ["O", 0.2717, 0.6606, 0.7018], ["O", 0.1242, 0.6842, 0.7449], ["O", 0.0211, 0.994, 0.959], ["O", 0.6556, 0.3178, 0.6528], ["Mg", 0.5431, 0.9944, 0.7798], ["O", 0.978, 0.9595, 0.8582], ["Be", 0.3185, 0.0427, 0.8471], ["Mg", 0.6551, 0.6697, 0.9372], ["O", 0.8502, 0.2924, 0.6998], ["Mg", 0.6726, 0.1733, 0.9459], ["Be", 0.7339, 0.2686, 0.7602], ["Mg", 0.4292, 0.3205, 0.8576], ["Be", 0.2271, 0.7525, 0.7202], ["Be", 0.8355, 0.838, 0.6571], ["O", 0.6278, 0.2181, 0.7906], ["Mg", 0.8437, 0.9886, 0.9363], ["Be", 0.0104, 0.2169, 0.662], ["O", 0.7845, 0.8246, 0.8018], ["Mg", 0.5011, 0.8273, 0.9361], ["O", 0.3349, 0.6489, 0.9614], ["O", 0.6738, 0.3464, 0.9614], ["O", 0.0497, 0.3453, 0.8544], ["Mg", 0.4374, 0.7005, 0.7793], ["O", 0.3027, 0.8965, 0.7031], ["Be", 0.2968, 0.563, 0.72], ["Mg", 0.6164, 0.4145, 0.777], ["O", 0.5003, 0.6652, 0.911], ["O", 0.0633, 0.3207, 0.7364], ["Mg", 0.4483, 0.8749, 0.6799], ["Be", 0.8378, 0.8205, 0.8708], ["Mg", 0.2111, 0.4814, 0.8778], ["O", 0.5991, 0.1852, 0.9075], ["O", 0.9853, 0.5335, 0.6487], ["Be", 0.9559, 0.2594, 0.7118], ["O", 0.719, 0.1149, 0.7514], ["Mg", 0.1705, 0.6517, 0.6653], ["O", 0.9095, 0.6169, 0.6946], ["O", 0.8182, 0.6362, 0.9578], ["O", 0.2934, 0.5361, 0.7531], ["O", 0.0749, 0.6929, 0.8111], ["Be", 0.6585, 0.1011, 0.8924], ["O", 0.364, 0.4308, 0.8782], ["O", 0.9836, 0.1314, 0.9077], ["Be", 0.8995, 0.3111, 0.8563], ["O", 0.8382, 0.381, 0.837], ["Be", 0.3342, 0.5067, 0.9571], ["O", 0.6887, 0.8292, 0.6495], ["Be", 0.9582, 0.671, 0.6615], ["Mg", 0.7239, 0.1199, 0.6776], ["Mg", 0.0247, 0.8001, 0.8391], ["O", 0.5352, 0.3949, 0.6977], ["Be", 0.5753, 0.3006, 0.7147], ["O", 0.5847, 0.8421, 0.7549], ["Be", 0.7231, 0.8957, 0.8223], ["O", 0.5242, 0.0363, 0.6525], ["Mg", 0.6753, 0.1598, 0.8299], ["O", 0.845, 0.1685, 0.9573], ["O", 0.3678, 0.0182, 0.755], ["Be", 0.1728, 0.0638, 0.9454], ["O", 0.6276, 0.3767, 0.8654], ["O", 0.7071, 0.8458, 0.8554], ["O", 0.2231, 0.8845, 0.8537], ["O", 0.8339, 0.6869, 0.8565]]}, "definitions": "The barrier for holes is the channel's valence edge less the insulator's, and that for electrons is the insulator's conduction edge less the channel's. By our own rule, the glass's valence edge passes over one filled level for every 20 anions, which in oxides usually puts it 0.2 to 0.7 eV under the highest, and with nitrogen can put it further. Its conduction edge passes over up to as many empty levels that are spread over fewer than ten atoms.", "run_times": ["r²SCAN and HSE06 on the channel's crystal (4 atoms): 11 s on 16 vCPUs (Intel Xeon).", "melt, quench and vibrations of the glass with PET-MAD, 6 runs (140 atoms): 1,570 to 3,437 s each on 4 vCPUs (AMD EPYC, Intel Xeon).", "r²SCAN relaxation of the glass in the DFT code, 6 runs (140 atoms): 161 to 598 s each on 16 vCPUs (Intel Xeon).", "levels of the glass in the DFT code, once with HSE06 and twice with dielectric-dependent PBE0, 6 runs (140 atoms): 346 to 838 s each on 16 vCPUs (Intel Xeon).", "melt and quench of the insulator on the channel with PET-MAD, 10 runs (323 atoms): 619 to 3,010 s each on 16 vCPUs (AMD EPYC, Intel Xeon).", "r²SCAN relaxation of the stack in the DFT code, 10 runs (413 atoms): 394 to 1,127 s each on 16 vCPUs (Intel Xeon)."]}